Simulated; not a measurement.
{"formula": "Au2Zn8Ga", "space_group": "C2/m", "property": "Bader charges", "method": {"name": "r²SCAN, with Bader's analysis of the density", "program": "our DFT code", "known_error": "In our tests on over 100 crystals, our DFT code's and VASP's mean charges of an element differed by 0.01 e in the median, and by about 0.3 e at most, in perchlorates, where our DFT code's match a calculation with all the electrons."}, "notes": ["Sites are numbered by element in the order of the structure's list, and are given only where an element's atoms differ by 0.05 e or more.", "A Bader charge is not an oxidation state: in a salt it's usually smaller, and in an alloy it also counts how the atoms share the space.", "Our own script averages the atoms' charges, and gives any maximum of the density on a bond between two like atoms of a non-metal or metalloid to those atoms.", "Electrons between the atoms, as in an electride, count as an atom's unless the density has a maximum there.", "The values leave out spin–orbit coupling."], "structure": {"cell": {"a": 13.63, "b": 3.838, "c": 6.542, "beta": 100.54}, "sites": [["Au", "4i", 0.2747, 0, 0.3324], ["Zn", "4i", 0.0941, 0, 0.4752], ["Zn", "4i", 0.1785, 0, 0.9244], ["Zn", "4i", 0.3606, 0, 0.7853], ["Zn", "4i", 0.4615, 0, 0.2762], ["Ga", "2a", 0, 0, 0]], "relaxed_in": "r²SCAN", "starting_structure": "a calculated one from the Alexandria database"}, "values": {"mean_charges_e": {"Au": -0.8, "Zn": 0.21, "Ga": -0.11}, "charges_of_unlike_sites_e": {"Zn1": 0.22, "Zn2": 0.29, "Zn3": 0.23, "Zn4": 0.12}, "mean_basin_volumes_Å3": {"Au": 20.7, "Zn": 13.7, "Ga": 17.2}}, "ground_state": {"method": "r²SCAN", "program": "our DFT code", "energy_above_hull_meV_per_atom": 65, "magnetic_order": "none"}, "run_times": {"this_property": ["Our DFT code, r²SCAN single point with Bader charges (11 atoms, 600 k-points): 20 s on 16 vCPUs (AMD EPYC)."]}}